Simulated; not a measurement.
{"formula": "UPt", "space_group": "Cmcm", "property": "altermagnetism and spin splitting", "method": {"name": "r²SCAN", "program": "dft", "known_error": "Its classing of a given order agreed with a second analysis for all 137 antiferromagnets in our tests, so it is as sure as the calculated order and structure."}, "notes": ["These values belong to the calculated collinear order, which may well not be the real one, and another order would have others.", "The values leave out spin–orbit coupling.", "The remaining notes are on the crystal's structure and ground state.", "A partly filled 5f shell has several states in r²SCAN, and a calculation can end in one that is up to 0.1 eV per atom above the lowest, with another gap and another ranking of the magnetic orders. In our tests, r²SCAN's volumes for metals with moments on uranium ran from 4% too small to 7% too large.", "The moments on uranium are the spins alone, without the orbital moment, which opposes the spin and is usually as large or larger. The real moments on uranium, and their order, may be quite different, and in many such metals they vanish.", "DFT can miss strong correlation in the 5f bands of uranium, so the real states at the Fermi level may be quite different.", "r²SCAN can give a metal moments that are too large, or that the real one lacks, and can choose the wrong order."], "caution": "The crystal's structure or ground state is in some doubt; see the notes after the results.", "values": {"is_altermagnet": false, "largest_spin_moment_within_a_sphere_μB": 2.29}, "structure": {"cell": {"a": 3.943, "b": 10.726, "c": 4.332}, "sites": [["U", "4c", 0, 0.1338, 0.25], ["Pt", "4c", 0, 0.4037, 0.25]], "relaxed_in": "r²SCAN", "starting_structure": "a calculated one from the Materials Project"}, "ground_state": {"method": "r²SCAN", "program": "dft", "energy_above_hull_meV_per_atom": 0, "magnetic_order": "antiferromagnetic"}, "notes_on_the_results": {"notes": ["In the calculated order, spins are parallel out to 3.60 Å, and opposed in all of the U–U pairs at 3.85 Å and in none at 3.94 Å. The real crystal's pattern can be another.", "It isn't an altermagnet, since a translation takes one spin's atoms to the other's, which makes the two spins' bands the same at every k-point. None of the orders that were searched is one.", "The remaining notes are on the crystal's structure and ground state.", "Learned potentials relaxed some other structures of this formula and put them higher, and DFT didn't calculate them, so one may still be lower."]}}